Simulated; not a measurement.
{"property": "capture of carriers at a defect's level", "host": "monoclinic HfO₂", "formula": "HfO2", "space_group": "P2_1/c", "defect": "Mg on a site of Hf", "symbol": "Mg_Hf", "level": "(+2/+1)", "series": ["Capture at the levels of Mg_Hf in monoclinic HfO₂", "Capture at the (+2/+1) level of Mg_Hf in monoclinic HfO₂, alone and with a neighbouring defect", "Capture at the (+2/+1) level of defects on a site of Hf in monoclinic HfO₂", "Capture at the (+2/+1) level of Mg on a cation's site, in several hosts"], "method": "Every value is calculated by DFT, and not measured, in our plane-wave PAW DFT code. Each is under its method's name: the screened hybrid HSE06; DD-r²SCAN, which is r²SCAN with a share of 1/ε∞ = 0.22 of unscreened exact exchange; the middle-range hybrid HISS; or plain r²SCAN, whose gap is too narrow. The cell has 144 sites, on r²SCAN's lattice, with one mean-value k-point and smooth cutoffs centred on 510 eV (HSE06 and HISS) and 540 eV (DD-r²SCAN and r²SCAN). Each charge's start came from a search of many sites, shapes and spins in r²SCAN and HSE06, on an earlier build. HSE06 relaxed those starts. To find two states that a downhill path joins, one charge's structure is then given the other charge and relaxed. Each method relaxed both states at those spins, and followed each along the line through the minima, with closed shells kept unpolarised. Lower electronic states were searched for at both minima's structures, and not at the other points. The points take a looser SCF tolerance than the default, which moved a test's energy by under 0.2 meV. Where the carrier leaves its orbital on the defect, the difference of the two curves is extended as a straight line. Levels have Kumagai and Oba's correction (Phys. Rev. B 89, 195205), and count from that method's own band edges. The ions beyond the cell are added, as a second vibration that a point charge displaces, to the relaxation energies, Huang–Rhys factors, light, barriers and cross-sections. Cross-sections follow Alkauskas, Yan and Van de Walle (Phys. Rev. B 90, 075202), on each method's anharmonic curves. All take HSE06's electron–phonon coupling with the bands within 26 meV of the edge, uncorrected for the cell's charge, and a point charge's Sommerfeld factor at HSE06's harmonic mean mass. That analysis is by our own code. There is no spin–orbit coupling, dispersion term, vibrational entropy or narrowing of the gap by vibrations.", "lab_check": {"result": "This kind missed most of the marks that were set before it was compared with measurements. Only its levels passed. The figures are HSE06's, mostly for Si, Ge and GaN, and no gate oxide or silicon nitride was checked.", "levels": "Passed in HSE06 and DD-r²SCAN, and missed in the other two. 55 of 57 were found, and missed by 0.13 eV on average (10% of the gap), and by up to 0.67. DD-r²SCAN's missed by 0.13, HISS's by 0.18 and r²SCAN's by 0.28. Differences within a host missed by 0.14 eV, which is 90% of their mean size, though those over 0.2 eV had the right sign in 93% of pairs. The only three in oxides (Ga₂O₃ and ZnO) were all about 0.4 eV too shallow (34 to 71% of their depth). HSE06's gaps of GaN and AlN are 8% too narrow, and the other hybrids' 5 to 16% too wide. Oxides' gaps may be further off.", "relaxation_energies": "Missed. 20 were too large by 0.17 eV on average (53% of the measured mean), as an offset and not a factor, and the other hybrids' were larger still. In GaN about 0.07 eV of that comes from how the measured ones are defined. Changes within a host were good to 28%, and those over 0.1 eV had the right sign in 96% of pairs. Ten phonon energies were 37% too low, largely as they leave out the ions beyond the cell.", "light": "Missed. All 16 energies were too low, by 0.45 eV on average (17%; DD-r²SCAN's missed by 12% and HISS's by 11%) and by up to 1.3 in ZnO, though changes over 0.2 eV within a host all had the right sign. Ten widths in GaN were within 11% on average, but their order was unreliable.", "cross_sections": "Missed badly. 30 of 44 got a value. The 16 that release under three times their relaxation energy were off by a median factor of 10, and by up to 10⁵. The other 14 were off by a median factor of about 6,000, and by up to 10¹⁰ or more, nearly all too low, as were all 7 at attractive centres.", "barriers": "Missed. The cross-sections' own had a value for only 11, which missed by 0.02 eV on average, or as much as their size. Of the 16 classical barriers on the curves, 8 were under 0.1 eV, and the rest were 0.12 to 2.3 eV. So a high barrier or a small cross-section here doesn't show that the real capture is slow."}, "known_error": "A random sample, of 69 levels of 25 defects, was repeated in HSE06 in a cell about twice as large, at one k-point. In gaps over 2 eV the levels moved by 0.3% of the gap on average, the relaxation energies by 1.5% of their mean and the barriers by 5% of theirs. In narrower gaps those were 1.3%, 7% and 27%, the last mostly in a few cases. Cross-sections typically moved under twofold, but at worst by over 10⁵ (in Ge). By the later, fuller set of those repeats, about one in nine distances between the minima, and one in seven Huang–Rhys factors, moved by 10% or more. Searching 26 crossings in all coordinates changed their barriers by about 20% of their mean, and lowered 5 by over 0.1 eV. In a small cell, VASP's HSE06 repeated 172 sums of the two relaxation energies to 0.3% of their mean in the wider gaps, and to 0.5% in the narrower. In one more it ended in another electronic state, and was 55% higher. A barrier that rests on an extended curve is rough. Searching 61 defects again, with three times the random moves, found a lower state at 7 of their 183 stable charges (4%).", "definitions": "Q is the mass-weighted distance along the straight line from the higher charge's minimum (x = 0) to the lower's (x = 1). A charge's relaxation energy is its energy at the other's structure above its own minimum. Its phonon energy is from the cell's curvature along Q about that minimum, and its Huang–Rhys factor counts the phonons in its relaxation. A barrier on the curves is the least classical energy at which the two states meet, with the carrier at its band's edge. Tunnelling or a crossing off the line can make a real activation energy far lower, and a repulsive centre's field adds to it. Marcus's is (released − λ)²/4λ, for the mean relaxation energy λ, where the two are within twofold. A capture is inverted if it releases more than the final charge's relaxation energy. Light's energies are vertical ones, between the level and that band's edge. They're given where they lie in the gap and both charges keep the carrier on the defect, and don't show that it glows. A width is at half height, for a Gaussian. It takes one vibration along the line for all those in the cell, and so is narrower than they would give wherever soft and stiff ones both take part. A cross-section is for direct capture by many phonons alone, into one final structure, and is the coefficient over √(3kT/m), with the density-of-states mass. It leaves out capture through excited or hydrogen-like states, other vibrations, Auger capture and light, so a real one can be far larger. The carrier is taken to be in its band, though many oxides trap holes by themselves. A host's atom between the sites, with an empty site beside it, has sometimes just swung aside by about 1 Å, with its bonds whole. A small v is a vacancy.", "notes_with_values_in_HSE06_unless_they_name_another_method": ["In this host HSE06 traps a hole with no defect, about 0.11 eV from its band's edge. So a defect binds one only by as much as its level is deeper than that.", "Some of these results are doubtful; see the notes after them."], "band_gap_eV": {"HSE06": 5.72, "DD-r²SCAN": 6.58, "HISS": 6.58, "r²SCAN": 4.59}, "level_above_valence_band_eV": {"HSE06": 0.16, "DD-r²SCAN": 0.63, "HISS": 0.65}, "distance_between_the_minima_u½Å": {"HSE06": 3.23, "DD-r²SCAN": 3.44, "HISS": 3.59}, "longest_move_of_an_atom_Å": {"HSE06": 0.14, "DD-r²SCAN": 0.15, "HISS": 0.16}, "part_of_each_relaxation_energy_from_ions_beyond_the_cell_eV": 0.28, "states": [{"charge": 2, "net_spin_μB": 2, "structure_in_HSE06": "One Mg lies 0.30 Å from a 7-fold site of Hf, with 7 O at 2.05 to 2.42 Å. Of the host's other atoms, these have drawn together: O–O from 2.79 to 1.44 Å. Of the host's other atoms, these have drawn apart: Hf–O from 2.14 to 3.08 Å.", "relaxation_is_a_rough_one_from_an_extended_curve_in": "HSE06, DD-r²SCAN and HISS", "relaxation_energy_eV": {"HSE06": 0.95, "DD-r²SCAN": 1.18, "HISS": 1.3}, "phonon_energy_meV": {"HSE06": 24, "DD-r²SCAN": 26, "HISS": 27}, "Huang_Rhys_factor": {"HSE06": 31.0, "DD-r²SCAN": 38.0, "HISS": 42.0}}, {"charge": 1, "net_spin_μB": 1, "structure_in_HSE06": "One Mg lies on a 7-fold site of Hf, with 7 O at 2.02 to 2.38 Å. Of the host's other atoms, these have drawn together: O–O from 2.79 to 1.44 Å. Of the host's other atoms, these have drawn apart: Hf–O from 2.14 to 3.07 Å.", "relaxation_energy_eV": {"HSE06": 1.24, "DD-r²SCAN": 1.36, "HISS": 1.47}, "phonon_energy_meV": {"HSE06": 29, "DD-r²SCAN": 29, "HISS": 29}, "Huang_Rhys_factor": {"HSE06": 37.0, "DD-r²SCAN": 41.0, "HISS": 45.0}}], "electron_capture": {"reaction": "Mg_Hf(+2) + e⁻ → Mg_Hf(+1)", "centre": "attractive", "energy_released_eV": {"HSE06": 5.56, "DD-r²SCAN": 5.95, "HISS": 5.93}, "barrier_rests_on_an_extended_curve_in": "HSE06, DD-r²SCAN and HISS", "barrier_on_the_curves_eV": {"HSE06": "over 2.5", "DD-r²SCAN": "over 2.5", "HISS": "over 2.5"}, "Marcus's_barrier_eV": {"HSE06": "over 2.5", "DD-r²SCAN": "over 2.5", "HISS": "over 2.5"}, "emitted_light_eV": {"HSE06": 4.33, "DD-r²SCAN": 4.59, "HISS": 4.46}, "its_width_at_0_K_eV": {"HSE06": 0.54, "DD-r²SCAN": 0.54, "HISS": 0.55}, "doubts_on_the_cross_section": "In HSE06 the capture releases over three times its relaxation energy, where one vibration gives far too little, and other routes usually take over. An attractive centre often captures much faster through its hydrogen-like states.", "direct_multiphonon_cross_section_at_300_K_cm²": {"HSE06": "under 1e-24", "DD-r²SCAN": "under 1e-24", "HISS": "under 1e-24"}, "in_HSE06": {"coupling_eV_per_u½Å": 0.011, "coupling_taken_at": "Mg_Hf(+2)", "Sommerfeld_factor_at_300_K": 21.0}}, "hole_capture": {"reaction": "Mg_Hf(+1) + h⁺ → Mg_Hf(+2)", "centre": "repulsive", "energy_released_eV": {"HSE06": 0.16, "DD-r²SCAN": 0.63, "HISS": 0.65}, "barrier_rests_on_an_extended_curve_in": "HSE06 and DD-r²SCAN", "barrier_on_the_curves_eV": {"DD-r²SCAN": 0.07, "HISS": 0.09}, "Marcus's_barrier_eV": {"HSE06": 0.2, "DD-r²SCAN": 0.08, "HISS": 0.1}, "absorbed_light_that_frees_the_carrier_eV": {"HSE06": 1.39, "DD-r²SCAN": 1.99, "HISS": 2.12}, "direct_multiphonon_cross_section_at_300_K_cm²": {"HSE06": 1.9e-19, "DD-r²SCAN": 1.7e-17, "HISS": 7.4e-18}, "its_range_among_the_hybrids_in_decades": 2.0, "in_HSE06": {"coupling_eV_per_u½Å": 0.064, "coupling_taken_at": "Mg_Hf(+2)", "Sommerfeld_factor_at_300_K": 0.0014, "coefficient_at_300_K_cm³_per_s": 1.3e-12, "cross_section_cm²": {"150 K": 5.3e-22, "450 K": 2.6e-18}, "its_activation_energy_near_300_K_eV": 0.19}}, "agreement_between_methods": {"the_level_lies": {"in the gap's lower half": "HSE06, DD-r²SCAN and HISS"}, "the_lower_barrier_on_the_curves_is": {"the hole's": "HSE06, DD-r²SCAN and HISS"}, "the_electron's_capture_is": {"inverted": "HSE06, DD-r²SCAN and HISS"}, "the_hole's_capture_is": {"not inverted": "HSE06, DD-r²SCAN and HISS"}, "range_of_λ_among_the_hybrids_as_percent_of_its_mean": 23}, "atoms_in_HSE06": {"orbital_that_takes_the_carrier": "By Löwdin's projections at x = 0.5 and one k-point, which can make like atoms differ, it has 51% on O9 (mostly p), 7% on O8 (mostly p), 7% on O12 (mostly p) and 6% on O11 (mostly p), and 16% on the half of the atoms that is furthest from the defect.", "bonds_and_near_distances_that_change_most_Å_from_+2_to_+1": ["Hf2–O9 2.191 → 2.046", "Hf2–O10 2.150 → 2.276", "Hf1–O9 2.268 → 2.147", "Hf3–O9 2.136 → 2.032", "O13–Hf3 2.165 → 2.250", "Hf3–O14 2.083 → 2.163"], "columns": "atom | place at x = 0, in Å from the defect's middle | move to x = 1, in Å | moments at x = 0 and 1, in μB | Bader charges likewise", "nearest_atoms": ["Mg1 | 0.00 0.00 0.00 | 0.01 0.01 0.01 | 0.01 0.01 | 1.77 1.77", "O1 | -0.56 -1.36 -1.44 | 0.08 0.01 0.04 | 0.02 0.00 | -1.43 -1.44", "O2 | 1.45 1.45 0.15 | -0.01 0.01 -0.01 | 0.12 0.10 | -0.71 -0.72", "O3 | 1.82 -0.95 0.39 | 0.01 -0.01 0.00 | 0.73 0.73 | -0.91 -0.90", "O4 | -0.90 -1.43 1.26 | 0.01 0.02 0.01 | 0.01 0.01 | -1.43 -1.43", "O5 | -1.30 1.29 1.09 | -0.01 0.01 0.01 | 0.00 0.00 | -1.45 -1.45", "O6 | -0.76 1.27 -1.61 | -0.04 -0.02 0.00 | 0.00 0.00 | -1.43 -1.43", "O7 | 1.33 1.26 1.57 | -0.01 -0.02 -0.01 | 0.01 0.01 | -0.76 -0.76", "Hf1 | -1.98 -2.47 -0.33 | -0.01 0.05 -0.06 | 0.00 0.00 | 2.77 2.77", "O8 | -3.17 -0.94 0.29 | -0.01 0.01 0.07 | 0.05 0.00 | -1.33 -1.36", "Hf2 | -1.44 -0.18 -3.01 | -0.09 -0.09 0.04 | 0.00 0.00 | 2.78 2.77", "O9 | -2.85 -1.69 -2.26 | 0.08 -0.05 0.01 | 0.74 0.00 | -0.86 -1.35", "O10 | -0.46 1.29 -4.23 | 0.00 0.00 0.00 | 0.00 0.00 | -1.40 -1.40", "O11 | -3.23 0.79 -3.24 | -0.01 0.04 -0.04 | 0.04 0.00 | -1.34 -1.36", "Hf3 | -4.57 -2.91 -2.57 | 0.13 0.06 0.01 | 0.00 0.00 | 2.76 2.77", "O12 | -3.22 -4.24 -3.31 | -0.03 -0.09 0.01 | 0.05 0.00 | -1.33 -1.36", "O13 | -5.59 -3.90 -4.20 | 0.02 0.02 0.00 | 0.00 0.00 | -1.40 -1.41", "O14 | -6.04 -4.01 -1.58 | 0.03 0.03 0.00 | 0.00 0.00 | -1.40 -1.41"]}, "curves_in_HSE06": {"columns": "x | Q in u½Å | the cell's energy in eV above its own minimum, of Mg_Hf(+2) | of Mg_Hf(+1). Brackets mark a point that the curve leaves out, as one charge's electrons are changing their state there or before it, and a dash one that wasn't obtained.", "points": ["-1.76 | -5.69 | 2.604 | –", "-1.30 | -4.21 | 1.404 | –", "-0.87 | -2.80 | 0.608 | –", "-0.45 | -1.47 | 0.163 | (1.716)", "0.00 | 0.00 | 0.000 | 0.955", "0.25 | 0.81 | 0.044 | 0.545", "0.50 | 1.62 | 0.158 | 0.246", "0.75 | 2.42 | (0.275) | 0.062", "1.00 | 3.23 | (0.315) | 0.000", "1.38 | 4.45 | (0.475) | 0.147", "1.75 | 5.67 | (0.924) | 0.611", "2.13 | 6.89 | (1.703) | 1.412", "2.52 | 8.14 | (2.878) | 2.614"]}, "host_crystal": {"primitive_cell_Å": ["5.1136 0.0000 -0.0068", "0.0000 5.1816 0.0000", "-0.8647 0.0000 5.2237"], "supercell_matrix": [[-1, 2, -1], [1, 2, 1], [2, -1, -1]], "nearest_image_Å": 12.4, "means_over_directions_in_r²SCAN": {"optical_permittivity": 4.55, "static_permittivity": 17.6, "mean_longitudinal_optical_phonon_meV": 83}, "masses_of_one_band_and_valley_in_HSE06": {"electron": {"density_of_states": 1.6, "harmonic_mean": 1.3}, "hole": {"density_of_states": 3.1, "harmonic_mean": 2.7}}}, "notes_on_the_results": {"notes_with_values_in_HSE06_unless_they_name_another_method": ["The search for starts, in HSE06 or r²SCAN, met a state well under its own lowest Mg_Hf(+2), at this charge or another, in which the host had rearranged further or another defect had formed. That state wasn't taken as a start.", "The search for starts, in HSE06 or r²SCAN, met a state well under its own lowest Mg_Hf(+1), at this charge or another, in which the host had rearranged further or another defect had formed. That state wasn't taken as a start.", "In r²SCAN a carrier spread over the cell on relaxing, so there are no values.", "With no defect, this host traps two holes in HSE06 as an O–O bond, and this level is little deeper than that, if at all. "]}, "run_times": ["HSE06 relaxation and search for lower electronic states in our DFT code, 3 runs (144 atoms): 37 to 42 s each on one H200.", "HSE06 in our DFT code: both charges' relaxations, the points of both curves, and the searches for lower electronic states (144 atoms): 318 s on one H200.", "HSE06 relaxation of the perfect supercell, and band edges in the primitive cell, in our DFT code (144 atoms): 19 s on one H200.", "HSE06 electron–phonon couplings with the band edges in our DFT code (144 atoms): 118 s on one H200.", "DD-r²SCAN in our DFT code: both charges' relaxations, the points of both curves, and the searches for lower electronic states (144 atoms): 396 s on one H200.", "DD-r²SCAN relaxation of the perfect supercell, and band edges in the primitive cell, in our DFT code (144 atoms): 17 s on one H200.", "HISS in our DFT code: both charges' relaxations, the points of both curves, and the searches for lower electronic states (144 atoms): 372 s on one H200.", "HISS relaxation of the perfect supercell, and band edges in the primitive cell, in our DFT code (144 atoms): 49 s on one H200.", "r²SCAN in our DFT code: both charges' relaxations, the points of both curves, and the searches for lower electronic states (144 atoms): 2,266 s on 32 vCPUs (Intel Xeon).", "r²SCAN relaxation of the perfect supercell, and band edges in the primitive cell, in our DFT code (144 atoms): 20 s on 32 vCPUs (AMD EPYC)."]}